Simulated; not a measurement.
{"formula": "Y2ZnIn", "space_group": "P4/mmm", "property": "electric field gradients and quadrupole couplings", "method": {"name": "r²SCAN", "program": "dft", "known_error": "In our tests on 74 crystals, 83 quadrupole couplings of various elements lay typically 10% from the measured ones, and within 25% four times in five, though small ones can be far off."}, "notes": ["The gradients are for atoms at rest. Vzz is the tensor's principal value of largest size. A coupling is the size of eQVzz/h, for the isotope's tabulated quadrupole moment Q (Stone, IAEA, INDC(NDS)-0833, 2021).", "Spin–orbit coupling is left out, which can move the gradients at and beside In. In our tests it moved some heavy elements' by next to nothing, and Bi's in Bi₂Se₃ by over half."], "caution": "Some of these results are doubtful; see the notes after them.", "values": {"sites": {"Y": {"Vzz_1e21_V_per_m2": 0.72, "asymmetry": 0.0}, "Zn": {"Vzz_1e21_V_per_m2": 2.63, "asymmetry": 0.0, "isotope": "67Zn", "quadrupole_coupling_size_MHz": 7.77, "highest_NQR_line_MHz": 2.33}, "In": {"Vzz_1e21_V_per_m2": -5.39, "asymmetry": 0.0, "Vzz_axis": "along c", "isotope": "115In", "quadrupole_coupling_size_MHz": 101, "highest_NQR_line_MHz": 16.8}}}, "structure": {"cell": {"a": 3.637, "c": 7.407}, "sites": [["Y", "2g", 0, 0, 0.2322], ["Zn", "1c", 0.5, 0.5, 0], ["In", "1d", 0.5, 0.5, 0.5]], "relaxed_in": "r²SCAN", "starting_structure": "a calculated one from the Open Quantum Materials Database"}, "ground_state": {"method": "r²SCAN", "program": "dft", "energy_above_hull_meV_per_atom": 25, "magnetic_order": "none"}, "notes_on_the_results": {"notes": ["By Löwdin's projections, In's p orbital along the axis of Vzz holds 0.96 electrons, and the two across it 0.79 each on average. These counts move charge from anions to cations, so they compare only between sites with like neighbours, and to about 0.03 electron. In our tests an imbalance of under 0.2 electron followed the gradient poorly.", "At Y and Zn, a coarser mesh of k-points may change the gradient by up to a quarter, or by 0.04 × 10²¹ V/m² where it is small.", "The remaining notes are on the crystal's structure and ground state.", "Learned potentials relaxed some other structures of this formula and put them higher, and DFT didn't calculate them, so one may still be lower."]}, "run_times": {"this_property": ["r²SCAN single point with electric field gradients (4 atoms, 10,240 k-points): 16 s on 16 vCPUs (AMD EPYC).", "r²SCAN single point with electric field gradients (4 atoms, 3,872 k-points): 24 s on 4 vCPUs (AMD EPYC).", "r²SCAN single point (4 atoms, 2,028 k-points): 21 s on 4 vCPUs (AMD EPYC).", "Together these used 7.3 vCPU-minutes."]}}